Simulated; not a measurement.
{"material": "ZnO with Cd on 8.33% of the cation sites, as a (0001) film at +3% biaxial strain", "series": ["ZnO with 4 X on cation sites, in a cell of 48 formula units, as a film at +3% strain: the element X changes", "ZnO with 4 Cd on cation sites, in a cell of 48 formula units, as a film: the strain changes", "ZnO with n Cd on cation sites, in a cell of 48 formula units, as a film at +3% strain: the number n changes"], "method": "Plane-wave PAW DFT in our DFT code, with static nuclei, in a neutral periodic cell of 48 formula units, Zn44Cd4O48. Structures were searched with the learned potential PET-MAD, which also proposed the steps, and relaxed on r²SCAN+rVV10's forces at the k-point (¼, ¼, ¼). Values in r²SCAN, PBEsol and LDA are each relaxed again in that functional, on its own lattice, and HSE06's are single points on the r²SCAN+rVV10 structures. Energies, gaps and charges are taken on four k-points that include Γ, after a search for lower electronic states, which also tries spin in the main method, and in the others if the gap is narrow. A gap is between the last filled and the first empty level there, a defect's included. The smooth cutoff is centred at 570 eV, or 510 eV in HSE06. The film is a bulk cell with no surfaces, whose plane is held at this strain from the same composition's stress-free wurtzite phase (positive is tensile). Its height is free. The cations are in one fixed quasi-random arrangement. Coordinations are Hoppe's effective ones, with their weighted bond lengths. The layered structure is the wurtzite's own cell, relaxed with each column's mean buckling held at zero, so it needn't be a minimum. Two cells' levels are lined up by the mean electrostatic potential at their O atoms. There is no vibrational, surface or interface energy.", "known_errors": ["The checks against measurements give mean differences, for r²SCAN+rVV10 unless another method is named. Our marks were set beforehand. A value's is in brackets, and changes between compositions or stresses have to be within 50% of their size, with 80% going the right way.", "The lattice constant a, against AlScN and GaScN films: 0.8% off on 13 values (mark 1%); the changes are 31% off; 9 of 9 go the right way. This met our marks.", "The ratio c/a, against AlScN, AlBN, GaScN and ZnMgO films: 0.9% off on 20 values (mark 1.5%); the changes are 33% off; 12 of 12 go the right way. This met our marks.", "The HSE06 gap, against AlScN, AlBN, AlYN and ZnMgO films: 12% off on 13 values (mark 10%); the changes are 39% off; 7 of 8 go the right way. This missed our marks.", "The dopant's share past which rock salt is lower than wurtzite, against where it first appears in films: 33% off on 4 values (mark 25%). This missed our marks. It's 49% against 35 to 40% in AlScN, 37% against 58% in ZnMgO, and 19% against 30% in AlCrN.", "Other dopants weren't checked, nor the effects of vacancies or strain.", "VASP's r²SCAN+rVV10 differs by 1% on 7 energies (of 339 meV per formula unit on average).", "In undoped crystals, on 33 energies (of 350 meV per formula unit on average), the differences from the RPA are 3% for r²SCAN+rVV10, 5% for r²SCAN, 9% for PBEsol, 6% for LDA and 4% for HSE06.", "A doped cell's stress-free phases are searched twice, the second time harder. So a lower form may remain.", "Another quasi-random arrangement of the dopants changed 36 energies between phases by 5% on average, and 27 meV per formula unit at most."], "energy_over_the_wurtzite_phase_meV_per_formula_unit": {"layered hexagonal (held flat)": {"r²SCAN+rVV10": 105.9, "r²SCAN": 112.0, "PBEsol": 114.7, "LDA": 120.9, "HSE06": 145.5, "methods_agree_on_the_sign": "yes"}}, "lowest_of_these": {"r²SCAN+rVV10": "wurtzite", "r²SCAN": "wurtzite", "PBEsol": "wurtzite", "LDA": "wurtzite", "HSE06": "wurtzite"}, "changes": {"from": "ZnO with Cd on 8.33% of the cation sites, as a (0001) film at 0% biaxial strain", "the layered hexagonal (held flat) phase's energy over the wurtzite phase's, in meV per formula unit": {"r²SCAN+rVV10": -136.3, "r²SCAN": -131.0, "PBEsol": -126.7, "LDA": -141.0, "HSE06": -145.5, "methods_agree_on_the_sign": "yes"}, "the wurtzite phase's gap, in eV": {"r²SCAN+rVV10": 0.03, "r²SCAN": 0.04, "PBEsol": 0.04, "LDA": 0.04, "HSE06": 0.02, "methods_agree_on_the_sign": "too close to tell"}, "the wurtzite phase's last filled and first empty levels, in eV": {"HSE06": [-0.13, -0.12]}}, "phases": {"wurtzite": {"search": "PET-MAD relaxed 17 starts, of which 17 kept this phase, and r²SCAN+rVV10 refined 1.", "r²SCAN+rVV10": {"a_A": 3.354, "c_A": 5.044, "c_over_a": 1.504, "mean_u": 0.399, "least_and_most_buckling_of_a_column_A": [0.4, 0.54], "volume_per_cation_site_A3": 24.57, "by_element": {"Zn": {"coordination": 4.0, "bond_A": 1.99, "bader_charge_e": 1.29}, "Cd": {"coordination": 4.0, "bond_A": 2.192, "bader_charge_e": 1.22}, "O": {"coordination": 3.9, "bond_A": 1.999, "bader_charge_e": -1.28}}, "mean_stress_in_the_plane_GPa": 5.6}, "r²SCAN": {"a_A": 3.365, "c_A": 5.067}, "PBEsol": {"a_A": 3.357, "c_A": 5.074}, "LDA": {"a_A": 3.314, "c_A": 5.01}, "gap_eV": {"r²SCAN+rVV10": 1.07, "r²SCAN": 1.12, "PBEsol": 0.6, "LDA": 0.68, "HSE06": 2.37}}, "layered hexagonal (held flat)": {"r²SCAN+rVV10": {"a_A": 3.354, "c_A": 4.651, "c_over_a": 1.387, "mean_u": 0.5, "least_and_most_buckling_of_a_column_A": [0.0, 0.0], "volume_per_cation_site_A3": 22.66, "by_element": {"Zn": {"coordination": 3.7, "bond_A": 1.958, "bader_charge_e": 1.31}, "Cd": {"coordination": 4.4, "bond_A": 2.176, "bader_charge_e": 1.23}, "O": {"coordination": 3.7, "bond_A": 1.969, "bader_charge_e": -1.3}}, "mean_stress_in_the_plane_GPa": -7.8}, "r²SCAN": {"a_A": 3.365, "c_A": 4.682}, "PBEsol": {"a_A": 3.357, "c_A": 4.693}, "LDA": {"a_A": 3.314, "c_A": 4.625}, "gap_eV": {"r²SCAN+rVV10": 1.28, "r²SCAN": 1.32, "PBEsol": 0.8, "LDA": 0.91, "HSE06": 2.63}, "last_filled_and_first_empty_levels'_shifts_from_the_wurtzite_phase_eV": {"HSE06": [0.08, 0.33]}}}, "r²SCAN+rVV10_structure_of_the_wurtzite_phase": {"cell_A": [[10.063, 0.0, 0.0], [0.0, 11.62, 0.0], [0.0, 0.0, 10.088]], "fractional_positions": {"Zn": "0.9991 0.0019 0.9999; 0.1654 0.2497 0.9987; 0.0015 0.1669 0.2519; 0.1613 0.4153 0.2454; 0.9953 0.0004 0.5016; 0.1617 0.2508 0.5029; 0.9998 0.1671 0.7500; 0.1623 0.4167 0.7556; 0.9984 0.5009 0.0001; 0.1646 0.7495 0.9995; 0.0024 0.6662 0.2518; 0.1620 0.9155 0.2449; 0.9947 0.4996 0.5019; 0.1608 0.7512 0.5018; 0.0004 0.6654 0.7494; 0.1633 0.9167 0.7553; 0.3326 0.9998 0.0025; 0.5007 0.2472 0.0029; 0.3304 0.1699 0.2467; 0.5028 0.4107 0.2484; 0.5052 0.2451 0.4969; 0.3306 0.1635 0.7541; 0.3317 0.5013 0.0073; 0.4978 0.7516 0.9941; 0.3300 0.6725 0.2480; 0.5014 0.9200 0.2463; 0.5037 0.7519 0.5067; 0.3293 0.6716 0.7532; 0.5012 0.9180 0.7537; 0.6682 0.0004 0.0000; 0.8339 0.2491 0.0008; 0.6693 0.1651 0.2497; 0.8369 0.4117 0.2504; 0.6724 0.9989 0.5012; 0.8335 0.2488 0.5005; 0.6696 0.1620 0.7511; 0.8378 0.4144 0.7517; 0.6687 0.4976 0.9991; 0.8374 0.7524 0.9968; 0.8367 0.9206 0.2504; 0.6753 0.4999 0.5021; 0.8353 0.7510 0.5039; 0.6702 0.6700 0.7527; 0.8354 0.9175 0.7508", "Cd": "0.3320 0.9996 0.4926; 0.4992 0.4143 0.7454; 0.3308 0.5017 0.4857; 0.6671 0.6681 0.2440", "O": "0.0003 0.0037 0.1964; 0.1644 0.2503 0.1955; 0.9986 0.1650 0.4501; 0.1476 0.4101 0.4414; 0.0004 0.0014 0.6998; 0.1670 0.2506 0.7017; 0.9997 0.1673 0.9471; 0.1663 0.4173 0.9540; 0.9975 0.5014 0.1972; 0.1641 0.7500 0.1960; 0.9978 0.6644 0.4501; 0.1486 0.9113 0.4414; 0.9999 0.4999 0.6996; 0.1637 0.7527 0.6997; 0.0004 0.6656 0.9465; 0.1655 0.9168 0.9532; 0.3308 0.0017 0.2032; 0.5013 0.2450 0.2001; 0.3310 0.1831 0.4431; 0.5176 0.4101 0.4486; 0.3313 0.9969 0.7122; 0.5000 0.2316 0.6939; 0.3328 0.1667 0.9522; 0.4978 0.4158 0.9651; 0.3335 0.5006 0.2095; 0.4863 0.7587 0.1894; 0.3334 0.6868 0.4449; 0.5167 0.9115 0.4430; 0.3173 0.5085 0.7046; 0.5000 0.7505 0.7056; 0.3313 0.6661 0.9511; 0.5004 0.9193 0.9510; 0.6693 0.0001 0.1970; 0.8354 0.2469 0.1983; 0.6709 0.1631 0.4475; 0.8345 0.4131 0.4478; 0.6684 0.9969 0.6993; 0.8330 0.2489 0.6989; 0.6673 0.1669 0.9488; 0.8348 0.4147 0.9488; 0.6698 0.4853 0.1951; 0.8496 0.7590 0.1929; 0.6686 0.6665 0.4632; 0.8343 0.9147 0.4482; 0.6823 0.5068 0.6996; 0.8363 0.7522 0.7021; 0.6679 0.6668 0.9536; 0.8340 0.9186 0.9477"}}, "run_times": ["one phase's search with PET-MAD, and its r²SCAN+rVV10 relaxations in our DFT code, 2 runs (96 atoms): 58 to 135 s each on 8 vCPUs (AMD EPYC).", "one phase's r²SCAN+rVV10 relaxations in our DFT code as a clamped film, with starts and steps from PET-MAD (96 atoms): 92 s on 8 vCPUs (AMD EPYC).", "one route's r²SCAN+rVV10 relaxations and elastic bands in our DFT code, with starts and steps from PET-MAD (96 atoms): 645 s on 8 vCPUs (AMD EPYC 9755).", "r²SCAN+rVV10 single points in our DFT code, with a search for lower electronic states and Bader charges (96 atoms): 529 s on 8 vCPUs (AMD EPYC 9755).", "the phases, bands and saddle relaxed again in r²SCAN, in our DFT code, with steps from PET-MAD (96 atoms): 488 s on 8 vCPUs (AMD EPYC 9755).", "r²SCAN single points in our DFT code, with a search for lower electronic states (96 atoms): 92 s on 8 vCPUs (AMD EPYC 9755).", "the phases, bands and saddle relaxed again in PBEsol, in our DFT code, with steps from PET-MAD (96 atoms): 436 s on 8 vCPUs (AMD EPYC 9755).", "PBEsol single points in our DFT code, with a search for lower electronic states (96 atoms): 346 s on 8 vCPUs (AMD EPYC 9755).", "the phases, bands and saddle relaxed again in LDA, in our DFT code, with steps from PET-MAD (96 atoms): 354 s on 8 vCPUs (AMD EPYC 9755).", "LDA single points in our DFT code, with a search for lower electronic states (96 atoms): 247 s on 8 vCPUs (AMD EPYC 9755).", "HSE06 single points in our DFT code, with a search for lower electronic states (96 atoms): 29 s on one H100."]}